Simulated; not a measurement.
{"formula": "Mo", "space_group": "Im-3m", "property": "sound speeds, the Debye temperature, and rough estimates of the thermal conductivity", "method": {"name": "Christoffel's equation for sound, starting from the crystal as relaxed in LDA", "program": "dft", "run_in": "LDA", "by_quantity": ["Debye temperature, longitudinal speed of sound, transverse speed of sound: LDA, from the elastic constants"], "in_general": "The elastic constants, from strained cells in the ground state's own method, give the speeds and the Debye temperature. Cahill's model gives the conductivity of a glass, and Slack's formula a rough one for the crystal, with no scattering calculated and the anharmonicity guessed from Poisson's ratio. In our test on 51 measured crystals, with r²SCAN's elastic constants, Slack's was typically off by a factor of 2.6, either way. The ground state's own program gives the stresses. Our own scripts fit the elastic constants to them, and apply the published formulas."}, "structure": {"cell": {"a": 3.111}, "sites": [["Mo", "2a", 0, 0, 0]], "relaxed_in": "LDA", "starting_structure": "a measured one from the Crystallography Open Database"}, "values": {"longitudinal_sound_speed_of_a_polycrystal_in_km/s": 6.64, "shear_sound_speed_of_a_polycrystal_in_km/s": 3.49, "Debye_mean_of_the_sound_speeds_in_km/s": 3.89, "highest_sound_speed_in_any_direction_in_km/s": 7.0, "lowest_sound_speed_in_any_direction_in_km/s": 3.19, "acoustic_impedance_of_a_polycrystal_in_MRayl": 70.2, "Debye_temperature_from_the_elastic_constants_in_K": 469, "least_lattice_thermal_conductivity_at_300_K_by_Cahill's_model_in_W/(m_K)": 1.05, "lattice_thermal_conductivity_at_300_K_by_Slack's_formula_in_W/(m_K)": null}, "notes_on_the_results": {"notes": ["Sound, from the elastic constants by the DFT code's LDA: in a polycrystal 6.64 km/s lengthwise and 3.49 in shear, from a bulk modulus of 295 GPa, a shear modulus of 129 GPa and a density of 10.58 g/cm³. Its acoustic impedance is 70.2 MRayl.", "The three waves' speeds in km/s are 7.00, 3.19 and 3.19 along a. Over all directions they range from 3.19 to 7.00.", "Debye temperature: 469 K, from a mean speed of 3.89 km/s, which is over the single crystal's directions and weights the slowest waves most.", "Cahill's model gives 1.05 W/(m K) at 300 K for the conductivity that its lattice would have as a glass, which is roughly the least that it could have.", "In LDA it is a metal, whose electrons carry and scatter heat, so Slack's estimate is left out."]}, "run_times": {"this_calculation": ["LDA relaxation in a fixed cell for the elastic constants, 2 runs (1 atom, 30×30×30 k-mesh, 1 step): 6 to 18 s each on 4 vCPUs."]}}